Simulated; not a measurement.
{"formula": "MgCd", "space_group": "Pmma", "property": "surface energy and work function", "of": {"face": "(1 0 0)", "termination": "MgCd, with MgCd at 2.48 Å beneath it as cut"}, "method": {"name": "r²SCAN on a slab", "program": "dft", "known_error": "In our r²SCAN tests, work functions were 0.2 eV too low on average and up to 0.7 (37 faces of 16 crystals), and five elements' mean surface energies within 21% of measurement; compounds' are untested."}, "notes": ["The surface stress is rough: in our test on one face of a metal, it went from 0.8 to 1.9 N/m with the mesh and the thickness.", "The cut breaks 23.7 Mg–Cd (3.04 Å), 5.9 Cd–Cd (3.11 Å) and 5.9 Mg–Mg (3.13 Å) bonds per nm², for the two new faces together.", "The slab is bare and stoichiometric. A learned potential (PET-OMat) chose its cut and starting positions, from which r²SCAN relaxed it. A reconstruction may have been missed, and no other thickness was tried."], "caution": "The crystal's structure or ground state is in some doubt; see the notes after the results.", "structure": {"cell": {"a": 4.953, "b": 3.213, "c": 5.248}, "sites": [["Mg", "2e", 0.25, 0, 0.1828], ["Cd", "2f", 0.25, 0.5, 0.6796]], "relaxed_in": "r²SCAN", "starting_structure": "a measured one from the Crystallography Open Database", "slab": {"atoms": 12, "thickness_A": 14.9, "surface_cell": {"a": 3.21, "b": 5.25, "gamma": 90.0}}}, "values": {"surface_energy_J_per_m2": 0.58, "work_function_eV": 4.01, "tensile_surface_stress_averaged_over_directions_N_per_m": 2.0, "outer_atoms_move_out_from_slab_middle_A": {"Mg": 0.12, "Cd": 0.11}}, "ground_state": {"method": "r²SCAN", "program": "dft", "energy_above_hull_meV_per_atom": 0, "magnetic_order": "none"}, "notes_on_the_results": {"notes": ["The remaining notes are on the crystal's structure and ground state.", "Only estimates put some other structures of this formula higher, so one may still be lower. They rest on stored DFT results in the DFT code's r²SCAN."]}, "run_times": {"this_property": ["The learned potential PET-OMat, first guess at the structure, which DFT may not use (4 atoms): 11 s on 4 vCPUs (Intel Xeon).", "The learned potential PET-OMat, screening and relaxations of candidate slabs, 3 runs (at most 112 atoms): from 26 s (1 face) to 74 s (12 faces) on 16 vCPUs, summing to 2.2 min.", "r²SCAN relaxation in a fixed cell (12 atoms, 84 k-points, cell with vacuum, 4 steps): 31 s on 4 vCPUs (Intel Xeon 6975P-C).", "r²SCAN single point, 3 runs: from 12 s (4 atoms, 2,618 k-points) to 54 s (12 atoms, 187 k-points, cell with vacuum) on 4 vCPUs (Intel Xeon), summing to 92 s.", "r²SCAN relaxation in a fixed cell, 4 runs (cell with vacuum): from 17 s (12 atoms, 96 k-points, 5 steps) to 22 s (12 atoms, 96 k-points, 4 steps) on 16 vCPUs, summing to 75 s.", "r²SCAN single point, 4 runs (cell with vacuum): from 13 s (12 atoms, 187 k-points) to 30 s (16 atoms, 136 k-points) on 16 vCPUs (AMD EPYC), summing to 80 s.", "r²SCAN single point (4 atoms, 2,448 k-points): 34 s on 4 vCPUs (AMD EPYC).", "Together these used 89 vCPU-minutes.", "These runs were for 5 cuts of its faces together."]}}